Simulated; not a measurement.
{"formula": "C16H16Np", "space_group": "P2_1/c", "property": "effective masses", "method": {"name": "r²SCAN+rVV10 without spin–orbit coupling or phonons, as the bare bands' conductivity masses, averaged over each edge's carriers at 300 K", "program": "The DFT code and BoltzTraP2 26.3.1", "known_error": "We have no test on magnets or on crystals of molecules or on bands as narrow as its electrons' and holes', whose masses depend strongly on the functional, and whose real carriers often hop as small polarons."}, "notes": ["A carrier's mass is the harmonic mean over directions.", "The distance to the next band is the least at one k-point, among the states within 0.1 eV of the edge.", "A density-of-states mass is that of one band with both spins which would hold as many carriers.", "The moments are held in their order, which a real crystal may have lost at 300 K. Another order, even of nearly the same energy, can halve or double a heavy mass.", "Values are capped at 50 mₑ. A heavier mass is only rough, and the interpolation's noise can make it far too light.", "In reality an actinide's 5f bands are much changed by spin–orbit coupling and by correlation, which are left out, so the figures for any edge that is made of them are only a rough guide.", "Coordinates of k are in the reciprocal axes of the conventional cell.", "The remaining notes are on the crystal's structure and ground state.", "A partly filled 5f shell has several states in r²SCAN, and a calculation can end in one that is up to 0.1 eV per atom above the lowest, with another gap and another ranking of the magnetic orders.", "The ground state's moments on neptunium are the spins alone, without the orbital moments that spin–orbit coupling brings. The real moments on neptunium, and their order, may be quite different, or they may vanish.", "r²SCAN puts the filled 5f levels of neptunium too high and the empty ones too low, so the real gap may be much wider than r²SCAN's.", "With spin–orbit coupling a gap in r²SCAN+rVV10 is usually too narrow, so it needn't be nearer the real one than the gap without.", "r²SCAN+rVV10 can choose the wrong magnetic order, or give one to a crystal that really has none."], "caution": "Some of these results are doubtful; see the notes after them.", "structure": {"cell": {"a": 6.94, "b": 8.605, "c": 11.573, "beta": 117.48}, "sites": [["Np", "2a", 0, 0, 0], ["C", "4e", 0.0541, 0.0162, 0.7878], ["C", "4e", 0.0992, 0.7004, 0.0303], ["C", "4e", 0.1275, 0.2094, 0.5162], ["C", "4e", 0.1721, 0.5222, 0.7564], ["C", "4e", 0.2356, 0.0927, 0.8857], ["C", "4e", 0.2669, 0.2055, 0.9815], ["C", "4e", 0.2811, 0.7256, 0.63], ["C", "4e", 0.3108, 0.6091, 0.7225], ["H", "4e", 0.1, 0.5758, 0.2411], ["H", "4e", 0.142, 0.6263, 0.9697], ["H", "4e", 0.2145, 0.1411, 0.604], ["H", "4e", 0.2575, 0.0671, 0.3284], ["H", "4e", 0.3878, 0.0453, 0.8962], ["H", "4e", 0.4376, 0.2246, 0.0486], ["H", "4e", 0.4319, 0.743, 0.129], ["H", "4e", 0.4781, 0.5696, 0.7738]], "relaxed_in": "r²SCAN+rVV10", "starting_structure": "a measured one from the Crystallography Open Database"}, "values": {"electron_mass_mₑ": "over 50", "electron_masses_by_direction_mₑ": {"at 20° from the normal to the bc plane": "over 50", "along b": "over 50", "at 20° from c": "over 50"}, "electron_density_of_states_mass_mₑ": 20, "effective_density_of_conduction_states_at_300_K_per_cm3": 2.3e+21, "conduction_bottom_at": "zone-boundary point k = (0.5, 0, 0)", "distance_to_the_next_conduction_band_of_its_spin_eV": 0.0, "distance_to_the_conduction_bottom_of_the_other_spin_eV": 0.6, "hole_mass_mₑ": 4.6, "hole_masses_by_direction_mₑ": {"along b": 3.3, "at 13° from c": 4.0, "at 13° from the normal to the bc plane": 9.9}, "hole_density_of_states_mass_mₑ": 2.3, "effective_density_of_valence_states_at_300_K_per_cm3": 8.9e+19, "valence_top_at": "Γ", "distance_to_the_next_valence_band_of_its_spin_eV": 0.01, "distance_to_the_valence_top_of_the_other_spin_eV": 0.1}, "ground_state": {"method": "r²SCAN+rVV10", "program": "dft", "energy_above_hull_meV_per_atom": 167, "magnetic_order": "ferromagnetic", "kind_of_order_is_decided_in_this_method": false}, "notes_on_the_results": {"notes": ["Electrons, whose edge lies at the zone-boundary point k = (0.5, 0, 0): 200 mₑ at 20° from the normal to the bc plane, 250 along b and 960 at 20° from c, with a harmonic mean of 300. Their density-of-states mass, that of one band with both spins which would hold as many carriers as all their valleys do, is 20.5 mₑ. At the edge's own wavevector, the next band of its spin lies 0.03 eV higher. Among the states within 0.1 eV of the edge, that vertical distance falls to zero. The other spin's edge lies about 0.60 eV higher.", "The gap of these bands, 1.45 eV, is well under HSE06's, 2.49, so their edges may be other states than the real ones, or have other shapes.", "The remaining notes are on the crystal's structure and ground state.", "Its volume ends 5% smaller than in the measured structure from which it began. The calculation leaves out thermal and zero-point expansion.", "The magnetic order is undecided, since the lowest states are too close to rank with confidence.", "The gap depends on the order: in r²SCAN+rVV10 and on the same k-points, another state, with opposed spins and no net moment, has a gap that is 0.08 eV wider."]}, "run_times": {"this_property": ["r²SCAN+rVV10 single point with band energies, 6 runs (66 atoms, 72 k-points, spin-polarised): from 14 min (bands at 1 k-point) to 27 min (bands at 320 k-points) on 16 vCPUs (Intel Xeon), summing to 1.9 h.", "BoltzTraP2, band interpolation and Boltzmann transport (66 atoms, 16 bands, 269 irreducible k-points): 4 s on 4 vCPUs (AMD EPYC).", "Together these used 30 vCPU-hours."]}}